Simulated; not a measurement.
{"formula": "C2H6ClNO4S2", "space_group": "P2_1/c", "property": "effective masses", "method": {"name": "r²SCAN+rVV10 without spin–orbit coupling or phonons, as the bare bands' conductivity masses, averaged over each edge's carriers at 300 K", "program": "The DFT code and BoltzTraP2 26.3.1"}, "notes": ["A carrier's mass is the harmonic mean over directions.", "The distance to the next band is the least at one k-point, among the states within 0.1 eV of the edge.", "A density-of-states mass gives the effective density of states at 300 K, and can lie under the conductivity mass where a band isn't parabolic.", "Values are capped at 50 mₑ. A heavier mass is only rough, and the interpolation's noise can make it far too light.", "Coordinates of k are in the reciprocal axes of the conventional cell.", "The remaining notes are on the crystal's structure and ground state.", "In a crystal of molecules, the gap in r²SCAN+rVV10 was typically 35 to 45% narrower than by G₀W₀ in our tests."], "caution": "Some of these results are doubtful; see the notes after them.", "values": {"electron_mass_mₑ": 2.2, "electron_masses_by_direction_mₑ": {"at 6° from the normal to the bc plane": 0.88, "at 6° from c": 8.2, "along b": 11}, "electron_density_of_states_mass_mₑ": 3.5, "effective_density_of_conduction_states_at_300_K_per_cm3": 1.6e+20, "conduction_bottom_at": "zone-boundary point k = (0.5, 0, 0)", "distance_to_the_next_conduction_band_eV": 0.0, "hole_mass_mₑ": 30, "hole_masses_by_direction_mₑ": {"at 3° from [10−1]": 18, "along b": 36, "at 23° from the normal to the bc plane": "over 50"}, "hole_density_of_states_mass_mₑ": 19, "effective_density_of_valence_states_at_300_K_per_cm3": 2e+21, "valence_top_at": "zone-boundary point k = (0.5, 0, 0)", "distance_to_the_next_valence_band_eV": 0.0}, "structure": {"cell": {"a": 7.655, "b": 10.019, "c": 11.675, "beta": 127.56}, "sites": [["C", "4e", 0.0195, 0.124, 0.3228], ["C", "4e", 0.371, 0.0284, 0.1098], ["H", "4e", 0.0334, 0.5271, 0.2304], ["H", "4e", 0.1189, 0.6911, 0.217], ["H", "4e", 0.1227, 0.116, 0.44], ["H", "4e", 0.2222, 0.0868, 0.0381], ["H", "4e", 0.379, 0.5556, 0.5539], ["H", "4e", 0.5183, 0.0897, 0.161], ["O", "4e", 0.0471, 0.2072, 0.1219], ["O", "4e", 0.1454, 0.588, 0.6834], ["O", "4e", 0.2721, 0.1764, 0.8585], ["O", "4e", 0.45, 0.1242, 0.6613], ["N", "4e", 0.3919, 0.092, 0.3476], ["S", "4e", 0.173, 0.2037, 0.2766], ["S", "4e", 0.3628, 0.54, 0.7446], ["Cl", "4e", 0.3503, 0.6633, 0.0501]], "relaxed_in": "r²SCAN+rVV10", "starting_structure": "a measured one from the Crystallography Open Database"}, "ground_state": {"method": "r²SCAN+rVV10", "program": "dft", "energy_above_hull_meV_per_atom": 374, "magnetic_order": "none"}, "notes_on_the_results": {"notes": ["Holes, whose edge lies at the zone-boundary point k = (0.5, 0, 0): 18.5 mₑ at 3° from [10−1], 36.5 along b and 55 at 23° from the normal to the bc plane, with a harmonic mean of 30.1. Their density-of-states mass, with all bands and valleys, is 18.7 mₑ. At the edge's own wavevector, the next band lies 0.05 eV lower. Among the states within 0.1 eV of the edge, that vertical distance falls to zero.", "The remaining notes are on the crystal's structure and ground state.", "Its volume ends 5% smaller than in the measured structure from which it began. The calculation leaves out thermal and zero-point expansion."], "on_the_method": {"known_error": "We have no test on crystals of molecules or on bands as narrow as its holes', whose masses depend strongly on the functional, and whose real carriers often hop as small polarons."}}, "run_times": {"this_property": ["r²SCAN+rVV10 single point with band energies, 6 runs (64 atoms, 16 k-points): from 26 s (bands at 26 k-points) to 2.5 min (bands at 320 k-points) on 16 vCPUs (Intel Xeon), summing to 8.6 min.", "BoltzTraP2, band interpolation and Boltzmann transport (64 atoms, 8 bands, 460 irreducible k-points): 11 s on 4 vCPUs (AMD EPYC).", "Together these used 2.3 vCPU-hours."]}}